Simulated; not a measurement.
{"formula": "SrSiAs2", "space_group": "I-42d", "property": "Bader charges", "method": {"name": "r²SCAN+rVV10, with Bader's analysis of the density", "program": "our DFT code", "known_error": "In our tests on over 100 crystals, our DFT code's and VASP's mean charges of an element differed by 0.01 e in the median, and by about 0.3 e at most, in perchlorates, where our DFT code's match a calculation with all the electrons."}, "notes": ["A Bader charge is not an oxidation state: in a salt it's usually smaller, and in an alloy it also counts how the atoms share the space.", "Our own script averages the atoms' charges, and gives any maximum of the density on a bond between two like atoms of a non-metal or metalloid to those atoms."], "caution": "The crystal's structure or ground state is in some doubt; see the notes after the results.", "values": {"mean_charges_e": {"Sr": 1.46, "Si": 1.36, "As": -1.41}, "mean_basin_volumes_Å3": {"Sr": 20.4, "Si": 13.0, "As": 33.4}}, "structure": {"cell": {"a": 7.091, "c": 7.968}, "sites": [["Sr", "4a", 0, 0, 0], ["Si", "4b", 0, 0, 0.5], ["As", "8d", 0.3356, 0.25, 0.125]], "relaxed_in": "r²SCAN+rVV10", "starting_structure": "a calculated one from the Alexandria database"}, "ground_state": {"method": "r²SCAN+rVV10", "program": "our DFT code", "energy_above_hull_meV_per_atom": 26, "magnetic_order": "none"}, "notes_on_the_results": {"notes": ["The remaining notes are on the crystal's structure and ground state.", "At its size, the gap in r²SCAN+rVV10 is typically 20 to 40% too narrow, by our tests, and can be under half the real one."]}, "run_times": {"this_property": ["Our DFT code, r²SCAN+rVV10 single point with Bader charges (8 atoms, 192 k-points): 22 s on 4 vCPUs (AMD EPYC)."]}}